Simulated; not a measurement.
{"formula": "Ru", "space_group": "P6_3/mmc", "property": "the elastic constants, and the bulk, shear and Young's moduli", "method": {"name": "small strains, starting from the crystal as relaxed in revPBE", "program": "our DFT code", "run_in": "revPBE", "as_run": ["Our DFT code strained the relaxed crystal, in revPBE."], "in_general": "The cell is strained slightly along each independent direction, its atoms are relaxed, and the elastic constants are read from the stresses, in the ground state's own method and magnetic order. The moduli are Hill's means for a dense polycrystal at 0 K. They say how a perfect crystal gives at first, and nothing of when it yields or breaks. Our DFT code, VASP or ABINIT gives the forces and stresses, and our own scripts fit the constants to them. Outside our DFT code they also relax the atoms, and they correct VASP's stress for its cutoff."}, "notes": ["Our DFT code strained the relaxed crystal, in revPBE."], "values": {"bulk_modulus_in_GPa": 302, "shear_modulus_in_GPa": 190, "Young's_modulus_in_GPa": 471}, "structure": {"cell": {"a": 2.731, "c": 4.305}, "sites": [["Ru", "2c", "1/3", "2/3", 0.25]], "relaxed_in": "revPBE", "starting_structure": "a measured one from the Crystallography Open Database"}, "notes_on_the_results": {"notes": ["Elastic constants in GPa (atoms relaxed under strains of about 2%, x along a and y in the plane of a and b): C₁₁ = 548, C₁₂ = 175, C₁₃ = 164, C₃₃ = 620, C₄₄ = 180.", "A polycrystal, by Hill's mean: bulk modulus 302 GPa, shear modulus 190 GPa, Young's modulus 471 GPa, Poisson's ratio 0.24."]}, "run_times": {"this_calculation": ["Our DFT code, revPBE relaxation in a fixed cell for the elastic constants, 2 runs (2 atoms, 17,100 k-points, 1 step): 4 to 6 s each on 4 vCPUs.", "Our DFT code, revPBE relaxation in a fixed cell for the elastic constants, 2 runs (2 atoms, 17,100 k-points, 3 steps): 14 to 29 s each on 16 vCPUs.", "Together these used 12 vCPU-minutes."]}}